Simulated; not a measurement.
{"formula": "LaMnRu", "space_group": "Imma", "property": "optical response and colour of a metal", "method": {"name": "r²SCAN", "program": "dft", "known_error": "In our tests on 21 metals, its reflectance near 633 nm missed the measured one by 4 percentage points in the median, but by 19 to 28 in copper, TiN and AuAl₂, and in an earlier test by 38 in VN."}, "notes": ["The spectrum is that of independent particles, without local fields or spin–orbit coupling. The free electrons' damping isn't calculated, but taken as 0.1 eV. The transitions between bands are smeared by 0.1 eV, and their lifetimes, which would smooth peaks and dips, are left out.", "A reflectance is a flat surface's at normal incidence, and the colour is that of its mirror reflection in daylight. They and ε are means over polarisations. The film is free-standing and has that mean ε, and the sunlight is AM1.5G. The sphere is far smaller than the wavelength, and a value for a range is a mean over photon energy.", "These are the figures of the magnetic order that is given, and can change much with that order. The plasma energy and colour can be far off if the moments are false. r²SCAN misplaces the f levels of La, so the transitions from or to them are unreliable.", "The lowest plasmon is taken as the first energy at which ε₁ rises through zero with an ε₂ under 2, or under 5 if that zero is sharp. The strongest peak of energy loss can lie far higher. Over 8 eV ε₁ often grazes zero, so the plasmon can be many eV wide, and another zero could have counted. Its energy hasn't been tested against measurement.", "The remaining notes are on the crystal's structure and ground state.", "r²SCAN can give a metal moments that are too large, or that the real one lacks, and can choose the wrong order.", "r²SCAN's large moments on Mn made several metals' volumes over 5% too large in our tests."], "caution": "The crystal's structure or ground state is in some doubt; see the notes after the results.", "structure": {"cell": {"a": 6.021, "b": 5.868, "c": 6.826}, "sites": [["La", "4e", 0, 0.25, 0.6609], ["Mn", "4c", 0.25, 0.25, 0.25], ["Ru", "4a", 0, 0, 0]], "relaxed_in": "r²SCAN", "starting_structure": "a calculated one from the Alexandria database"}, "values": {"unscreened_plasma_energy_of_free_electrons_eV": 2.8, "least_unscreened_plasma_energy_over_polarisations_eV": 2.1, "polarisation_of_plasmon_and_onset": "along c", "lowest_plasmon_eV": 13.07, "interband_onset_eV": null, "reflectance_percent": {"450 nm": 54, "550 nm": 54, "633 nm": 55, "650 nm": 56}, "permittivity_at_633_nm": {"ε1": 1.3, "ε2": 25}, "interband_ε2": {"0.5 eV": 75, "0.75 eV": 51, "1 eV": 41, "1.25 eV": 33, "1.5 eV": 32, "2 eV": 24, "3 eV": 19, "5 eV": 8.9}, "colour_CIELAB": {"L*": 78, "a*": 2, "b*": 0, "C*": 2}, "sunlight_absorbed_by_an_opaque_piece_percent": 42, "daylight_through_a_10_nm_film_percent": 19, "width_of_hyperbolic_range_eV": 0.0, "absorption_of_a_small_sphere_in_water_um2_per_um3": {"400 to 700 nm": 12, "700 to 1350 nm": 4.4}, "mean_interband_ε2_from_800_to_2500_nm": 44}, "ground_state": {"method": "r²SCAN", "program": "dft", "energy_above_hull_meV_per_atom": 72, "magnetic_order": "antiferromagnetic", "kind_of_order_is_decided_in_this_method": false}, "notes_on_the_results": {"notes": ["The free electrons' plasma energy is 2.80 eV (2.1 along a, 3.1 along b and 3.1 along c). The plasmon is given for light polarised along c, where the crystal conducts best. That polarisation's ε₁ first rises through zero at 0.36 eV, but with an ε₂ of 108 that is too damped to count as a plasmon. The lowest zero that is sharp, or has little loss, is the plasmon at 13.07 eV.", "For light polarised along c, the ε₂ of the transitions between bands is already over 1 at 0.3 eV, the lowest energy that is looked at, so no onset is given. A clear window, in which it stays under 1 just above the plasmon, is looked for only where the plasmon lies under 5 eV.", "At 633 nm, by axis, ε is 4.8 + 19i along a, 0.06 + 21i along b and −0.85 + 33i along c. Depending on the polarisation, it reflects 49% along a, 55% along b and 62% along c, a contrast of 13 points.", "The absorption of a small sphere of it in water has no strong, clear peak between 0.5 and 5 eV, but rises to 61 μm² per μm³ by 5 eV. The sphere's plasmon needs ε₁ near −3.5 and a small ε₂.", "From 2.54 eV to 3.80 eV, ε₁ is negative for one polarisation and positive for another, and that is the widest of several such stretches. But to count as hyperbolic it has to be larger in size than ε₂ in both, and no such range is 0.05 eV wide. Within that stretch it comes nearest at 3.08 eV, where ε is 3.2 + 15i along a, −3.4 + 17i along b and −6.5 + 23i along c.", "The remaining notes are on the crystal's structure and ground state.", "The magnetic order is undecided, since the lowest states are too close to rank with confidence."]}, "run_times": {"this_property": ["r²SCAN single point with independent-particle optics (6 atoms, 9×9×9 k-mesh, 123 bands, k·p interpolation between the k-points, spin-polarised): 3.2 min on 16 vCPUs (AMD EPYC)."]}}